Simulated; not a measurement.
{"fragment": "Ti(CH3CH(CH3)O)4", "formula": "TiC12H28O4", "covered_by": "CH3*, 11 in the cell, or 5.9 a nm²", "face": "Al₃Ti(110)", "about": "Part of a network of reactions for the thermal atomic layer deposition of Al3Ti on itself. The slab was cut from the crystal at rev-vdW-DF2's lattice (a = 3.833, c = 8.610 Å), and is 8.1 Å thick, with its lowest 57% of atoms held and Al outermost. In rev-vdW-DF2 it had the lowest surface energy of 23 endings of 9 low-index faces that aren't polar, each in its smallest cell, at chemical potentials midway between those of the film's equilibria with its two neighbouring solids. In rev-vdW-DF2's tests of this slab with Cl, CO and an adatom, a finer k-mesh than the energies' moved an energy of adsorption by up to 0.03 eV (1.9%), a wider cell (where the site was the same) by 0.007 eV (0.5%), and more held layers by 0.07 eV (4.5%), where the percentages are of those energies' mean size.", "method": "Plane-wave PAW DFT in our DFT code. rev-vdW-DF2 made the structures and vibrations, from starts that learned potentials proposed, and r²SCAN+rVV10, optB88-vdW and RPBE are single points on those structures. optB88-vdW is close kin to rev-vdW-DF2, so their agreement shows little. RPBE has no dispersion, so it binds large fragments too weakly, to the slab and to each other. A star marks what is adsorbed. Energies are electronic, with no zero-point energy unless they say so. PET-MAD ran with D3 dispersion. The slab is Al88Ti24, with its lowest 64 atoms held, in a cell of 1.87 nm² by 30 Å, with a dipole correction. Its k-mesh is 2×2 shifted for structures and 2×2 shifted for energies, which are extrapolated from a Gaussian smearing of 0.2 eV. Each energy had a search for lower electronic states. rev-vdW-DF2's also tested for a magnet, and the other methods have spin only where it found one. In a bond or a structure the slab's atoms are marked (s) and the layer's (l), and z is from the slab's highest atom under the layer alone. Atoms count as bonded within 1.22 times the sum of their covalent radii plus 0.1 Å, and hollows of different stacking aren't told apart. Wavenumbers are with the slab held still, so by the reduced mass the stretch of a bond to one of its atoms is too low, by up to about half where that atom is much the lighter. The layer is held still too, so the stretch of a heavy atom's bond to one of its light atoms can be several times too low. The layer's copies are spectators, and whatever the equation names is added to them. Every structure has that same count, which stay whole on the slab but are arranged anew, and its energy is taken against the layer alone, as its own search arranged it, which needn't be the lowest way. What is added can squeeze the spectators into the rest of a small cell, which can cost more than on a wide face at this coverage. Only a metal atom that is added, bare or in a complex, may bond to spectators, and not if one of its ligands is their like. Any other bond to one counts as another species, and so as another step. Whether such a layer would form, or last at a process's temperature, isn't tested here.", "the_layer_alone_in_rev-vdW-DF2": {"copies_by_their_bonds": {"C to 1 Al": 11}}, "known_errors": ["Against 9 binding energies of H, O and small molecules on Ru, Rh and Ir, derived from measurements, the mean absolute error was 0.33 eV (29% of the mean size) in rev-vdW-DF2, 0.49 (43%) in r²SCAN+rVV10, 0.33 (29%) in optB88-vdW and 0.29 (25%) in RPBE. In rev-vdW-DF2, all of them were too strong. RPBE's error is mostly that of NH₃ and two alkanes, which it binds too weakly or not at all. In rev-vdW-DF2, 7 differences between them of over 0.2 eV (0.61 on average) were 25% off, and 100% had the right sign. So rev-vdW-DF2 missed our pass mark (0.2 eV and 25%, with differences under 50% off and 85% right in sign). Trends between faces are barely tested. No measured case had a halogen, a precursor or a large ligand, or was on Mo or a compound.", "In all 26 whole reactions that were checked against tabulated enthalpies (of metal halides, carbonyls and RuO₄), all four methods put the way from the gaseous precursor to the film too far uphill, by a mean 1.6 to 1.9 eV a molecule (47% to 57% of the mean size). Their spread doesn't show this error, and how it's shared among the steps is unknown.", "That check is of clean faces. Among spectators only two values were checked, water's binding among O on Ru and CO's barrier to burning among O on Rh (with 0.44 of a layer, against the measured 0.5), and the mean absolute error was 0.18 eV (20% of the mean size) in rev-vdW-DF2, 0.33 (37%) in r²SCAN+rVV10, 0.18 (21%) in optB88-vdW and 0.27 (30%) in RPBE. These are too few for a pass.", "A lower arrangement may exist. A fragment that is no step's reactant has seldom had such a start.", "Of 161 random states and tops on covered faces, a search twice as long from another seed found one lower by over 0.1 eV for 29 (18%), by 1.12 eV at most, and only a higher one for 25. It found one for 1 of the 2 that had none.", "In 14 random cases with no spin in the narrower cells, VASP's r²SCAN+rVV10 gave the saddles' heights over their two ends within 0.008 eV of this program's on average (1.0% of their mean size), and 0.04 eV at worst."], "search": "The learned potential PET-MAD relaxed 56 starts, and then 32 changes to the lowest. The starts brought the free molecule down onto the layer or into a hole in it, or took its poses from the clean face, so a lower form may lie behind a barrier. Some were set aside, as one of the slab's atoms left its site (6 starts). Another learned potential relaxed the lowest again. DFT relaxed 6 of the proposed structures.", "reaction": "Ti(CH3CH(CH3)O)4(g) → Ti(CH3CH(CH3)O)4*", "its_energy_eV": {"covered": {"rev-vdW-DF2": -0.77, "r²SCAN+rVV10": -0.8, "optB88-vdW": -1.06, "RPBE": 0.54, "range": "1.60 eV, 202% of their mean size (0.29 eV without RPBE)", "signs": "differ, but only by RPBE's"}, "clean": {"rev-vdW-DF2": -3.21, "r²SCAN+rVV10": -3.49, "optB88-vdW": -3.47, "RPBE": -0.32}}, "rise_from_the_clean_face_eV": {"rev-vdW-DF2": 2.44, "r²SCAN+rVV10": 2.69, "optB88-vdW": 2.41, "RPBE": 0.87, "range": "1.82 eV, 87% of their mean size (0.28 eV without RPBE)", "signs": "agree"}, "entrance": "PET-MAD pressed the molecule through the layer onto the slab and lifted it off in several ways, and DFT relaxed only the highest point of the lowest one or two, with the height of its centre held and springs that keep its bonds from stretching far, which can raise it. A point whose layer then moved by over 0.8 Å is passed over, so the easiest way in may be lower. It lay 4.7 Å from the slab, and at -0.31 eV against the free molecule in rev-vdW-DF2. So no clear barrier over the gas was seen, but the potential may hide one further in. The layer moved by up to 0.5 Å in that relaxation, so a point further in may lie higher.", "in_rev-vdW-DF2": {"bonded": "it lies clear of the slab", "bonded_on_the_clean_face": "Ti to 4 Al and 1 Ti; O to 1 Al (×4)", "bonds_to_the_slab_Å": "none, and the nearest contact is 3.71 Å", "own_bonds_Å": {"C2–C6": 1.52, "C6–C8": 1.53, "Ti1–O12": 1.81, "C6–O12": 1.42, "C13–C17": 1.52, "C17–C19": 1.52, "Ti1–O23": 1.81, "C17–O23": 1.42, "C24–C28": 1.52, "C28–C30": 1.52, "Ti1–O34": 1.81, "C28–O34": 1.42, "C35–C39": 1.52, "C39–C41": 1.52, "Ti1–O45": 1.82, "C39–O45": 1.42}, "bader_charge_e": "not given, as its basins were doubtful", "work_function_eV": {"the_layer_alone": 4.78, "with_it": 4.61}, "wavenumbers_cm-1": "20 29 33 35 40 43 45 54 58 64 65 69 72 76 83 87 93 97 143 162 171 190 223 224 229 234 248 259 270 277 288 313 339 352 362 398 411 419 434 438 465 471 481 536 595 598 617 833 835 838 846 897 897 898 901 911 912 913 913 973 980 988 1002 1105 1110 1111 1113 1114 1115 1116 1141 1145 1148 1150 1157 1306 1307 1309 1312 1312 1316 1318 1321 1341 1341 1343 1343 1358 1358 1360 1361 1424 1426 1427 1428 1428 1432 1434 1435 1438 1440 1441 1443 1450 1455 1456 1457 2841 2857 2860 2882 2935 2938 2938 2940 2941 2942 2944 2945 3003 3003 3008 3008 3009 3010 3011 3015 3016 3018 3020 3020 3021 3023 3024 3027", "to_the_nearest_spectators_Å": ["H29–H(l) 2.14", "H14–H(l) 2.45", "H27–H(l) 2.47"], "structure_Å": "Ti1 0.00 0.00 5.40; C2 -1.83 0.25 8.75; H3 -2.19 1.07 8.11; H4 -0.94 0.58 9.29; H5 -2.62 0.02 9.49; C6 -1.52 -0.97 7.89; H7 -1.17 -1.79 8.56; C8 -2.73 -1.46 7.11; H9 -3.09 -0.66 6.43; H10 -3.55 -1.73 7.79; H11 -2.48 -2.34 6.50; O12 -0.44 -0.67 7.02; C13 2.92 2.82 4.93; H14 2.18 3.20 4.21; H15 3.93 3.08 4.56; H16 2.76 3.34 5.89; C17 2.79 1.32 5.13; H18 2.93 0.81 4.15; C19 3.82 0.77 6.11; H20 4.84 0.97 5.75; H21 3.69 -0.31 6.24; H22 3.69 1.26 7.09; O23 1.48 1.02 5.59; C24 -1.20 3.34 4.89; H25 -1.09 3.31 5.98; H26 -1.68 4.29 4.60; H27 -0.19 3.30 4.44; C28 -2.04 2.16 4.42; H29 -2.15 2.21 3.31; C30 -3.44 2.17 5.03; H31 -3.37 2.16 6.13; H32 -3.99 3.07 4.72; H33 -4.01 1.28 4.71; O34 -1.40 0.93 4.71; C35 -0.08 -3.67 4.88; H36 -0.17 -3.44 5.95; H37 -1.07 -3.59 4.41; H38 0.28 -4.70 4.77; C39 0.90 -2.69 4.22; H40 1.00 -2.95 3.15; C41 2.28 -2.74 4.87; H42 2.71 -3.75 4.79; H43 2.96 -2.02 4.39; H44 2.19 -2.48 5.94; O45 0.38 -1.37 4.27; H(l) -2.94 3.86 2.20; H(l) 3.25 4.52 2.45; H(l) -0.19 3.39 1.97"}, "notes": ["Ti(CH3CH(CH3)O)4* is bound differently on the clean face (Ti to 4 Al and 1 Ti; O to 1 Al (×4)), so the two faces' values are of unlike states."], "doubts": ["Some of these results are doubtful; see the notes after them."], "notes_on_the_results": {"doubts": ["In rev-vdW-DF2 3 of 6 starts of Ti(CH3CH(CH3)O)4* didn't stay as they were. The lowest of those moved an atom of the surface by 1.9 Å, 0.54 eV below the given state, which may be short-lived."]}, "run_times": ["a search for a fragment's layers with the learned potential PET-MAD (232 atoms): 10,382 s on 16 vCPUs (AMD EPYC).", "anneals by molecular dynamics, and relaxations with a learned potential, and not DFT (156 atoms): 150 s on one shared H100.", "relaxations with a learned potential, and not DFT, 2 runs (156 to 201 atoms): 3 to 4 s each on one shared H100.", "rev-vdW-DF2 relaxation of a slab in our DFT code, 10 runs (156 to 201 atoms): 280 to 745 s each on 16 vCPUs (AMD EPYC, Intel Xeon).", "rev-vdW-DF2 single point on a slab in our DFT code, with a search for lower electronic states, 7 runs (156 to 201 atoms): 42 to 419 s each on 16 vCPUs (AMD EPYC, Intel Xeon).", "a search for a fragment's poses with the learned potential PET-MAD (157 atoms): 4,844 s on 16 vCPUs (AMD EPYC).", "a search for a fragment's poses among spectators with the learned potential PET-MAD, 2 runs (201 atoms): 3,287 to 4,084 s each on 16 vCPUs (AMD EPYC).", "r²SCAN+rVV10 single point on a slab in our DFT code, with a search for lower electronic states, 4 runs (156 to 201 atoms): 139 to 213 s each on 16 vCPUs (AMD EPYC).", "optB88-vdW single point on a slab in our DFT code, with a search for lower electronic states, 4 runs (156 to 201 atoms): 50 to 93 s each on 16 vCPUs (AMD EPYC, Intel Xeon).", "RPBE single point on a slab in our DFT code, with a search for lower electronic states, 4 runs (156 to 201 atoms): 50 to 119 s each on 16 vCPUs (AMD EPYC, Intel Xeon).", "rev-vdW-DF2 force constants of an adsorbate by finite differences in our DFT code, 8 runs (201 atoms): 853 to 1,613 s each on 16 vCPUs (AMD EPYC, Intel Xeon).", "rev-vdW-DF2 relaxation with a molecule's height held in our DFT code, with the learned potential PET-MAD choosing the steps, 2 runs (201 atoms): 781 s each on 16 vCPUs (AMD EPYC)."]}